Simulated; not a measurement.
{"formula": "BaCu8P4", "space_group": "I4/m", "property": "vacancy", "of": {"defect": "Ba vacancy", "charge": 0}, "method": {"name": "r²SCAN supercell, relaxed in a fixed cell", "program": "dft", "known_error": "In 25 pure metals the vacancy's energy was 0.3 eV from the measured one on average and up to 1.1 eV off; no alloy or metallic compound was checked, and of magnetic compounds only two oxides, whose O vacancies were 0.3 and 0.9 eV too high."}, "notes": ["It is in a supercell of 65 atoms that repeats every 10.1 Å.", "In the compound the chemical potential of Ba is at most its element's, and wherever it is lower, the vacancy costs less by as much."], "caution": "Some of these results are doubtful; see the notes after them.", "structure": {"cell": {"a": 10.145, "c": 3.835}, "sites": [["Ba", "2a", 0, 0, 0], ["Cu", "8h", 0.0128, 0.3664, 0], ["Cu", "8h", 0.2286, 0.6604, 0], ["P", "8h", 0.233, 0.4235, 0]], "relaxed_in": "r²SCAN", "starting_structure": "a measured one from the Crystallography Open Database"}, "values": {"formation_energy_with_its_atom_put_in_its_element_eV": 3.77, "the_same_with_no_atom_moved_eV": 4.02, "element_as": "bcc Ba (space group Im-3m)", "change_of_net_moment_muB": 0.0}, "ground_state": {"method": "r²SCAN", "program": "dft", "energy_above_hull_meV_per_atom": 0, "magnetic_order": "none"}, "notes_on_the_results": {"notes": ["Relaxing moves the nearest atoms: 8 P by 0.02 Å outwards; 12 Cu by 0.01 Å inwards; 2 Ba by 0.31 Å inwards.", "One Ba lies 7.4 Å away, about as far as the supercell reaches, yet its bond to one Ba, which is 7.4 Å from the defect, goes from 3.84 to 3.96 Å. So the distortion may be that of the defect and its copies together, and a lone one's may differ. A learned potential (PET-OMat) gave DFT its first guess, and found no other low minimum by pushing the atoms around this vacancy. From the undistorted crystal, DFT reached the same energy."]}, "run_times": {"this_property": ["The learned potential PET-OMat, relaxations of a supercell with a vacancy (64 atoms, 1 defect position): 25 s on 16 vCPUs (AMD EPYC).", "r²SCAN relaxation in a fixed cell, 3 runs (16 k-points): from 12 s (65 atoms, 4 steps) to 39 s (64 atoms, 4 steps) on 16 vCPUs, summing to 73 s.", "r²SCAN single point, 7 runs: from 18 s (64 atoms, 16 k-points) to 91 s (64 atoms, 144 k-points) on 16 vCPUs, summing to 4.8 min.", "r²SCAN single point (13 atoms, 80 k-points): 12 s on 4 vCPUs (Intel Xeon).", "Together these used 1.7 vCPU-hours.", "Its runs, timed or not, include those on the perfect crystal, but not any shared ones behind its element's energy."]}}